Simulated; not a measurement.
{"formula": "CsSmGeS4", "space_group": "P2_12_12_1", "property": "relaxed structure and formation energy", "method": {"name": "r²SCAN+rVV10", "program": "our DFT code", "known_error": "On compounds with a large volume per atom in our tests, it missed measured formation enthalpies by 0.06 eV per atom and volumes by 1.7% on average. Its competing phases and elements may have used any of our builds. Put on one zero, their energies agreed within 0.13 meV per atom in nine of ten, but about one magnetic run in fifty ended in another state."}, "notes": ["A learned potential took the relaxation's first steps, and DFT finished it. No distortion of lower symmetry was looked for, except any that an order of spins or orbitals brings, so the crystal may be unstable against one.", "The hull is built from a list of measured and predicted phases of these elements, in the same method. Most of those were relaxed by a learned potential and then loosely by DFT, which in a few left the potential's cell as it was.", "A label such as S1 counts that element's sites, in the structure's order.", "Our list of phases has no other structure of this formula, so none was compared.", "Sm is calculated as trivalent, with its 4f electrons held in the core, so their moment and levels are left out. Its PAW file is pslibrary's, regenerated with an added f projector that was set by agreement with VASP.", "Holding 4f in the core leaves false steps in formation energy from one lanthanide to the next. The energy above the hull mostly cancels these steps. A frozen 4f shell overstates the lanthanides' contraction. In our r²SCAN tests against measured cells, insulators' volumes were typically 2% too large with Pr or Nd and 1 to 2% too small with Dy to Tm, against 0.5% too large with Y, La or Lu. Sm's empty 4f level may really lie below the conduction band, and narrow the gap.", "The gap in r²SCAN+rVV10 is usually too narrow, unless a real 4f level lies inside it."], "structure": {"cell": {"a": 6.478, "b": 6.766, "c": 17.681}, "sites": [["Cs", "4a", 0.0069, 0.0087, 0.0314], ["Sm", "4a", 0.2067, 0.0168, 0.7729], ["Ge", "4a", 0.2094, 0.5175, 0.1647], ["S", "4a", 0.0596, 0.0144, 0.4095], ["S", "4a", 0.0613, 0.2443, 0.6447], ["S", "4a", 0.0995, 0.7527, 0.6525], ["S", "4a", 0.106, 0.5763, 0.2818]], "relaxed_in": "r²SCAN+rVV10", "before_relaxation": {"source": "a calculated one from the Materials Project", "space_group": "P2_12_12_1", "cell": {"a": 6.591, "b": 6.861, "c": 18.086}, "sites": [["Cs", "4a", 0.0053, 0.0061, 0.0323], ["Sm", "4a", 0.2069, 0.0198, 0.7725], ["Ge", "4a", 0.2083, 0.5151, 0.1667], ["S", "4a", 0.0595, 0.0114, 0.4064], ["S", "4a", 0.0623, 0.2494, 0.647], ["S", "4a", 0.1004, 0.7535, 0.6553], ["S", "4a", 0.1013, 0.5808, 0.281]]}}, "values": {"formation_energy_eV_per_atom": -1.517, "energy_above_hull_meV_per_atom": 0, "band_gap_eV": 2.8, "gap_is_direct": false, "least_direct_gap_eV": 2.92, "density_g_per_cm3": 4.15, "volume_Å3_per_atom": 27.68, "magnetic_order_without_4f_moments": "none", "dimensions_of_bonding": 3, "is_polar": false, "nearest_neighbours_Å": {"Ge–S": 2.18, "Sm–S": 2.83, "Cs–S": 3.41}, "neighbours": {"Cs": "9 S at 3.41 to 4.26 Å and 1 Ge at 3.97 Å [1 more S at 4.53 Å]", "Sm": "7 S at 2.83 to 3.01 Å", "Ge": "4 S (1 at 2.18, 1 at 2.21 and 2 at 2.22 Å) [GeS₄ tetrahedron, angles 102 to 116°]", "S1": "1 Ge at 2.18 Å, 1 Sm at 2.86 Å and 4 Cs (3 at 3.53 to 3.60 and 1 at 4.26 Å)", "S2 and S3": "1 Ge at 2.22 Å, 2 Sm at 2.87 to 2.92 Å and 2 Cs at 3.62 to 3.84 Å", "S4": "1 Ge at 2.21 Å, 2 Sm at 2.83 and 3.01 Å and 1 Cs at 3.41 Å"}, "shortest_distances_of_other_pairs_Å": {"Sm–Ge": 3.41}, "lowest_mixture_of_other_formulas": [{"formula": "Cs2Ge2S5", "space_group": "C2/c", "share_of_atoms": 0.643, "formation_energy_eV_per_atom": -0.951, "structure_is_from": "the Materials Project"}, {"formula": "Sm2S3", "space_group": "Pnma", "share_of_atoms": 0.357, "formation_energy_eV_per_atom": -2.435, "structure_is_from": "the Materials Project"}], "energy_above_that_mixture_meV_per_atom": -36}, "measured": ["Measured: density 4.12 g/cm³ (orthorhombic, calculated from X-ray cell)."], "notes_on_the_results": {"notes": ["Through its 7 S, Sm shares edges with 2 Sm and 3 Ge, and corners with 2 Sm and 1 Ge. Through its 4 S, Ge shares edges with 3 Sm, and a corner with 1 Sm. That count leaves out Cs.", "The formation energy is relative to bcc Cs, rhombohedral Sm, diamond Ge and orthorhombic S₈.", "The relaxed crystal is itself among the listed phases, one from the Materials Project, and the Materials Project or the COD lists a sample in its space group.", "No moments survive from a start with parallel spins.", "The band gap is indirect, from Γ to the zone-boundary point k = (0.5, 0, 0.5). The least direct gap lies at Γ. Here k is in the reciprocal axes of the conventional cell."]}, "run_times": {"relaxation_and_ground_state": ["The learned potential PET-OMat, first guess at the structure, which DFT may not use (28 atoms): 9 s on 4 vCPUs (Intel Xeon).", "Our DFT code, r²SCAN+rVV10 single point, 2 runs (28 atoms): 22 s (12 k-points, spin-polarised) and 29 s (60 k-points) on 16 vCPUs (AMD EPYC).", "Our DFT code, r²SCAN+rVV10 relaxation (28 atoms, 12 k-points, 6 steps): 23 s on 16 vCPUs (AMD EPYC).", "Our DFT code, r²SCAN+rVV10 single point with band energies, 2 runs (28 atoms, 12 k-points): 16 s (bands at 8 k-points) and 33 s (bands at 33 k-points) on 16 vCPUs (AMD EPYC).", "Together these used 33 vCPU-minutes."]}}